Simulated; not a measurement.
{"formula": "Li2UF6", "space_group": "P-31m", "property": "magnetic ground state among collinear orders", "method": {"name": "r²SCAN+U (U = 1 eV on uranium)", "program": "dft", "known_error": "On oxides and halides of Ce and uranium we have tested it on only two measured magnets, which are too few to give its error."}, "notes": ["The moments are spins alone, and a site's is that within a sphere whose radius is about 0.4 of its atom's shortest bond.", "The values with spin–orbit coupling rest on a further run, with no atom moved and the spins started along c. All the others leave it out. A small change in an actinide's spin doesn't show that the coupling matters little.", "The moments on uranium are the spins alone, without the orbital moment, which opposes the spin and is usually as large or larger. The real moments on uranium, and their order, may be quite different, or they may vanish.", "In our tests on UO₂, CeO₂ and CeF₃, the gap in r²SCAN+U was about 1 to 3 eV too narrow (against the measured gaps in Chen and Kaltsoyannis, J. Phys. Chem. C 126, 11426, 2022; Lukens et al., Chemical Science, 2023; and Itoh et al., Journal of Luminescence, 2009).", "With spin–orbit coupling a gap in r²SCAN+U is usually too narrow, so it needn't be nearer the real one than the gap without."], "caution": "Some of these results are doubtful; see the notes after them.", "values": {"magnetic_order": "ferromagnetic", "kind_of_order_is_decided_in_this_method": false, "net_moment_μB_per_formula_unit": 2.0, "magnetisation_T": 0.21, "site_moments_μB": {"U": 1.68}, "with_spin_orbit": {"sizes_of_spin_moments_μB": {"U": 1.59}, "net_spin_moment_μB_per_formula_unit": 1.91}, "without_it_on_the_same_k_points": {"sizes_of_spin_moments_μB": {"U": 1.68}, "net_spin_moment_μB_per_formula_unit": 2.0}, "list_of_orders": [{"order": "spins opposed in half of the U–U pairs at 4.96 Å and 2/3 at 5.03 Å", "energy_meV_per_magnetic_atom": -0.2}, {"order": "spins opposed in all of the U–U pairs at 4.96 Å and 2/3 at 5.03 Å", "energy_meV_per_magnetic_atom": -0.2}, {"order": "spins opposed in none of the U–U pairs at 4.96 Å and 2/3 at 5.03 Å", "energy_meV_per_magnetic_atom": -0.1}, {"order": "spins opposed in all of the U–U pairs at 4.96 Å and none at 5.03 Å", "energy_meV_per_magnetic_atom": -0.1}, {"order": "parallel spins", "energy_meV_per_magnetic_atom": 0}]}, "structure": {"cell": {"a": 5.029, "c": 4.955}, "sites": [["Li", "2c", "1/3", "2/3", 0], ["U", "1b", 0, 0, 0.5], ["F", "6k", 0.3471, 0, 0.2296]], "relaxed_in": "r²SCAN+U (U = 1 eV on uranium)", "starting_structure": "a calculated one from the Alexandria database"}, "ground_state": {"method": "r²SCAN+U", "program": "dft", "energy_above_hull_meV_per_atom": 21}, "notes_on_the_results": {"notes": ["By their coarse meshes of k-points, the list's energies can be several meV off.", "The lowest orders that were compared lie within 1 meV per magnetic atom of each other, so in this method the crystal would order only below about 10 K, if at all, unless other pairs of spins couple more strongly.", "The magnetic order is undecided, since the lowest states are too close to rank with confidence. One of them has opposed spins and no net moment, and the values are for another.", "This is the lowest state found from seven collinear starts. The list's distances and energies, per U, are from rougher runs with fewer k-points, on the structure relaxed from parallel spins. With the full k-points, and relaxed only where that promised a gain, the best other state lies within 0.1 meV per U of it. The list leaves out the state without moments, which lies at +1016.", "The electrons with a U may settle in several states, and this is the lowest that a search found in this cell."]}}